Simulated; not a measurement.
{"formula": "ZnBeSe2", "space_group": "P-4m2", "property": "surface energy and band edges", "of": {"face": "(0 0 1)", "termination": "half a plane of Be, with Se at 1.23 Å beneath it as cut"}, "method": {"name": "r²SCAN on a slab, with HSE06 for the band edges that are marked so", "program": "dft", "known_error": "In our tests on ten faces, ionisation energies were on average 0.4 eV off in HSE06 and 0.8 in r²SCAN, and up to 1.1 and 1.7 too low (MgO), and seven faces' affinities 0.3 and 0.4 eV off on average, and up to 0.9 and 1.2; the surface energy is untested."}, "notes": ["The band edges are the crystal's own, and leave out the face's states in the gap.", "The cut leaves half of one plane on each side, and a face that ends in a whole plane can have very different values.", "The cut breaks 13.8 Be–Se (2.27 Å) bonds per nm², for the two new faces together.", "The slab is bare and stoichiometric. A learned potential (PET-OMat) chose its cut and starting positions, from which r²SCAN relaxed it, with its middle held. A reconstruction may have been missed.", "The remaining notes are on the crystal's structure and ground state.", "The gap in r²SCAN is typically 20 to 30% too narrow, by our tests."], "caution": "Some of these results are doubtful; see the notes after them.", "values": {"surface_energy_J_per_m2": 0.7, "ionisation_energy_eV": 5.68, "electron_affinity_eV": 2.67, "ionisation_energy_hse06_eV": 6.02, "electron_affinity_hse06_eV": 2.51, "gap_at_face_eV": 2.64, "empty_surface_states_below_conduction_bottom_eV": 0.38, "tensile_surface_stress_averaged_over_directions_N_per_m": -0.7, "outer_atoms_move_out_from_slab_middle_A": {"Be": -1.11}}, "structure": {"cell": {"a": 3.812, "c": 5.469}, "sites": [["Zn", "1a", 0, 0, 0], ["Be", "1c", 0.5, 0.5, 0.5], ["Se", "2g", 0, 0.5, 0.275]], "relaxed_in": "r²SCAN", "starting_structure": "a calculated one from the Open Quantum Materials Database", "slab": {"atoms": 32, "thickness_A": 21.9, "surface_cell": {"a": 5.39, "b": 5.39, "gamma": 90.0}}}, "ground_state": {"method": "r²SCAN", "program": "dft", "energy_above_hull_meV_per_atom": 27, "magnetic_order": "none"}, "notes_on_the_results": {"notes": ["Relaxing moves Be atoms by up to 1.1 Å, so the values are of a face that has rearranged, and may no longer end as it was cut.", "Another cut of this face gives 0.8 J/m²."]}, "run_times": {"this_property": ["The learned potential PET-OMat, first guess at the structure, which DFT may not use (4 atoms): 13 s on 4 vCPUs (Intel Xeon).", "The learned potential PET-OMat, screening and relaxations of candidate slabs, 3 runs (at most 128 atoms): from 28 s (1 face) to 2.6 min (12 faces) on 16 vCPUs, summing to 3.8 min.", "r²SCAN relaxation in a fixed cell, 6 runs (cell with vacuum): from 6 s (16 atoms, 15 k-points, 4 steps) to 26 s (40 atoms, 9 k-points, 4 steps) on 16 vCPUs, summing to 73 s.", "r²SCAN relaxation in a fixed cell, 2 runs (24 atoms, 9 k-points, cell with vacuum, 4 steps): 23 to 25 s each on 4 vCPUs (AMD EPYC).", "r²SCAN single point, 15 runs: from 5 s (4 atoms, 168 k-points) to 59 s (24 atoms, 24 k-points, cell with vacuum) on 4 vCPUs, summing to 7.4 min.", "r²SCAN single point (40 atoms, 12 k-points, cell with vacuum): 10 s on 16 vCPUs (AMD EPYC).", "r²SCAN single point with band energies, 4 runs (cell with vacuum): from 13 s (32 atoms, 16 k-points, bands at 17 k-points) to 40 s (40 atoms, 12 k-points, bands at 22 k-points) on 16 vCPUs, summing to 1.9 min.", "r²SCAN single point with band energies, 2 runs (4 atoms, bands at 1 k-point): 5 s (64 k-points) and 5 s (108 k-points) on 4 vCPUs (Intel Xeon).", "HSE06 single point (4 atoms, 64 k-points): 6 s on 16 vCPUs (AMD EPYC).", "HSE06 single point, 4 runs (cell with vacuum): from 13 s (16 atoms, 12 k-points) to 55 s (24 atoms, 9 k-points) on 16 vCPUs, summing to 2.4 min.", "Together these used 3.1 vCPU-hours.", "These runs were for 4 cuts of its faces together."]}}